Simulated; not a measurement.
{"formula": "Na5CoO2S", "space_group": "P4/mmm", "property": "phonon spectrum", "method": {"name": "harmonic phonons by finite displacements in r²SCAN", "program": "The DFT code for the forces and phonopy 4.13 for the interpolation, with our own scripts for the force constants and sums", "known_error": "Our tests against measurement had no spectrum whose electrons changed their state."}, "notes": ["The remaining notes are on the crystal's structure and ground state.", "r²SCAN can choose the wrong magnetic order, or give one to a crystal that really has none.", "r²SCAN puts the magnetic metals Cr, Fe and Co too low in energy beside many of their compounds, so this crystal's energy above the hull may be too high."], "caution": "Some of these results are doubtful; see the notes after them.", "structure": {"cell": {"a": 4.558, "c": 7.973}, "sites": [["Na", "1a", 0, 0, 0], ["Na", "4i", 0, 0.5, 0.2479], ["Co", "1b", 0, 0, 0.5], ["O", "2g", 0, 0, 0.2815], ["S", "1c", 0.5, 0.5, 0]], "relaxed_in": "r²SCAN", "starting_structure": "a measured one from the Crystallography Open Database"}, "values": {"has_imaginary_modes": null, "highest_frequency_cm-1": null, "mean_frequency_cm-1": null, "zero_point_energy_meV_per_atom": null, "vibrational_entropy_J_per_K_mol_atoms": null, "isochoric_heat_capacity_J_per_K_mol_atoms": null}, "ground_state": {"method": "r²SCAN", "program": "dft", "energy_above_hull_meV_per_atom": 6, "magnetic_order": "antiferromagnetic"}, "notes_on_the_results": {"notes": ["Those differ slightly, which adds to the error of any difference between the runs, and can by itself fail a check.", "The spectrum isn't settled, since shifts of the atoms by about 0.003 Å changed the energy or the moments by more than harmonic forces allow.", "So the following numbers, which the forces give all the same, don't count as values. They may be far off, and show neither that the crystal is stable nor that it would distort. They were found by frozen waves at 6 distinct wavevectors, interpolated by phonopy from a superlattice that is at least 9 Å across. The lowest mode is 306i cm⁻¹ at Z.", "At Γ the optical modes are at 295i (×2), 88 (×2), 114, 134 (×2), 138, 139 (×2), 177, 181, 187 (×2), 191, 226 (×2), 248 (×2), 310, 365 (×2), 723 and 763 cm⁻¹. That is without the field of a longitudinal wave, with which the highest is 814 cm⁻¹. The whole spectrum's top is 821 cm⁻¹.", "On the zone's boundary, where a wave doubles the cell, the lowest mode at each point is 306i cm⁻¹ at Z, 269i cm⁻¹ at M, 258i cm⁻¹ at X, 229i cm⁻¹ at A and 27i cm⁻¹ at R.", "With every imaginary mode, which is 8.0% of all, taken as a real one of the same size, the sums over the zone give a mean frequency of 223 cm⁻¹, a zero-point energy of 41.4 meV per atom, and at 298 K an entropy of 30.5 and a heat capacity of 22.1 J/(K·mol of atoms). The lowest gap in the spectrum runs from 385 to 681 cm⁻¹.", "The remaining notes are on the crystal's structure and ground state.", "Without a U, the gap in r²SCAN of a compound with moments on an open d shell can be several times too narrow."]}, "run_times": {"this_property": ["r²SCAN single point, 2 runs (18 atoms, spin-polarised): 24 s (72 k-points) and 25 s (64 k-points) on 4 vCPUs (AMD EPYC).", "r²SCAN single point, 35 runs (spin-polarised): from 40 s (18 atoms, 72 k-points) to 8.4 min (36 atoms, 32 k-points) on 16 vCPUs (AMD EPYC), summing to 91 min.", "r²SCAN single point, 6 runs (spin-polarised): from 79 s (18 atoms, 64 k-points) to 4.3 min (36 atoms, 32 k-points) on 16 vCPUs (AMD EPYC), summing to 17 min.", "PBEsol+U single point, 5 runs (18 atoms, spin-polarised): from 7 s (32 k-points) to 18 s (147 k-points) on 4 vCPUs (AMD EPYC), summing to 52 s.", "PBEsol+U search for the lowest filling of the orbitals, 2 runs (18 atoms, 9 k-points, spin-polarised, light settings): 6 to 24 s each on 4 vCPUs (AMD EPYC).", "PBEsol+U relaxation (18 atoms, 32 k-points, spin-polarised, 5 steps): 17 s on 4 vCPUs (AMD EPYC).", "PBEsol+U single point with band energies, 2 runs (18 atoms, 147 k-points, spin-polarised): 8 s (bands at 13 k-points) and 12 s (bands at 40 k-points) on 16 vCPUs (AMD EPYC).", "PBEsol+U DFPT permittivity and Born charges with their ground state (18 atoms, 75 k-points, further k-points of its own for the field's response, spin-polarised): 64 s on 16 vCPUs (AMD EPYC).", "phonopy, phonon spectrum and thermal properties from given force constants (9 atoms): 2 s on 4 vCPUs (AMD EPYC).", "Together these used 29 vCPU-hours."]}}